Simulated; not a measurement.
{"formula": "Na2FeCl4", "space_group": "Pbam", "property": "orbital make-up of the electronic states", "method": {"name": "r²SCAN+U (U = 2.5 eV on Fe), with Löwdin's projections of the states", "program": "our DFT code", "known_error": "In our tests on eleven compounds of Cr to Ni, VASP's U, which acts on other orbitals than our DFT code's, gave the d states 1 to 9 points more of the valence edge, in one made the lowest empty state another band's, and moved the d states' centre up by up to 0.4 eV and the anion's p down by up to 0.6 in the five where those were compared, while another choice of orbitals often changes a share by 10 to 60% of itself."}, "notes": ["Our DFT code projects the states on free atoms' orbitals, made orthogonal by Löwdin's method, and our own script averages over energy, so counts and shares are approximate.", "A shell's centre is the mean energy of the middle 80% of its filled states, over all its element's atoms, and its marks are the means around their 10% and 90% points. Its count includes its share of the bonds, so a formally empty shell has one too.", "Energies are from the valence-band top, and states are counted down to −12 eV, or −17 for Cl 3p. A shell may have gaps between its marks, so its centre is a mean and needn't be a level. Weight in a distant band can pull a mark far out, and the centre too.", "The U lowers the filled states of the shell that it acts on and raises the empty ones, so these figures depend on its size.", "The shares of the highest filled and the lowest empty state are means over any states that are degenerate with them. Those within 0.3 eV can differ, since a flatter band nearby can outweigh that state.", "The rest of the states lies in shells that aren't named, such as most elements' outer s, or in no orbital, as between the atoms. Most metals' empty p shells aren't projected on, so their neighbours' counts and shares take in part of that weight.", "The remaining notes are on the crystal's structure and ground state.", "In our tests on five chlorides and bromides, the gap in r²SCAN with a U was up to 1.5 eV too narrow.", "r²SCAN+U can choose the wrong magnetic order, or give one to a crystal that really has none."], "caution": "The crystal's structure or ground state is in some doubt; see the notes after the results.", "values": {"filled_shells": {"Fe 3d": {"electrons_per_atom": 6.2, "centre_eV": -3.34, "lower_mark_eV": -5.0, "upper_mark_eV": -0.2}, "Cl 3p": {"electrons_per_atom": 5.7, "centre_eV": -2.41, "lower_mark_eV": -3.9, "upper_mark_eV": -1.3}}, "shares_within_0.3_eV_of_the_valence_band_top_percent": {"Fe 3d": 91, "Cl 3p": 8, "the rest": 1}, "shares_within_0.3_eV_of_the_conduction_band_bottom_percent": {"Fe 3d": 90, "Cl 3p": 6, "the rest": 4}, "shares_of_the_highest_filled_state_percent": {"Fe 3d": 89, "Cl 3p": 10, "the rest": 1}, "shares_of_the_lowest_empty_state_percent": {"Fe 3d": 93, "Cl 3p": 3, "the rest": 4}}, "structure": {"cell": {"a": 6.878, "b": 11.706, "c": 3.827}, "sites": [["Na", "4g", 0.0847, 0.3215, 0], ["Fe", "2b", 0, 0, 0.5], ["Cl", "4g", 0.2357, 0.0459, 0], ["Cl", "4h", 0.1209, 0.805, 0.5]], "relaxed_in": "r²SCAN+U (U = 2.5 eV on Fe)", "starting_structure": "a calculated one from the Materials Project"}, "ground_state": {"method": "r²SCAN+U", "program": "our DFT code", "energy_above_hull_meV_per_atom": 4, "magnetic_order": "antiferromagnetic"}, "notes_on_the_results": {"notes": ["The remaining notes are on the crystal's structure and ground state.", "The electrons with a U may settle in several states, and this is the lowest that a search found in this cell."]}, "run_times": {"this_property": ["Our DFT code, r²SCAN+U single point with density of states (14 atoms, 84 k-points, 600-point k-mesh for the density of states, spin-polarised): 76 s on 16 vCPUs (Intel Xeon)."]}}